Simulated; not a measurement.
{"formula": "Pt(PO4)(OH)", "space_group": "P-1", "property": "spin–orbit splittings at the band edges", "method": {"name": "r²SCAN with spin–orbit coupling", "program": "dft", "known_error": "In our tests on 11 semiconductors with no atom heavier than tellurium, r²SCAN's split-off energies were typically 5% under the measured ones (in Carrier and Wei, arXiv:cond-mat/0403409), while its gaps are usually too narrow, and its spin splittings have had only one test against measurement (Sakano et al., arXiv:1205.3005)."}, "notes": ["The bands, and so the gap, were made self-consistent with spin–orbit coupling, with no atom moved.", "The crystal has an inversion, which with time reversal keeps every level twofold, so no band's spins are split.", "Coordinates of k are in the reciprocal axes of the conventional cell.", "The remaining notes are on the crystal's structure and ground state.", "In our tests on compounds of Rh, Ir, Pd, Pt or Au with oxygen or a halogen, the gap in r²SCAN was typically 30 to 50% narrower than HSE06's, which may itself be too wide."], "structure": {"cell": {"a": 5.146, "b": 5.221, "c": 7.169, "alpha": 107.22, "beta": 108.12, "gamma": 98.71}, "sites": [["Pt", "1a", 0, 0, 0], ["Pt", "1b", 0, 0, 0.5], ["H", "2i", 0.334, 0.9571, 0.3127], ["P", "2i", 0.3276, 0.6646, 0.7554], ["O", "2i", 0.0924, 0.6656, 0.8434], ["O", "2i", 0.1238, 0.8933, 0.2541], ["O", "2i", 0.2755, 0.3703, 0.5992], ["O", "2i", 0.3339, 0.878, 0.6416], ["O", "2i", 0.3779, 0.2504, 0.069]], "relaxed_in": "r²SCAN", "starting_structure": "a guess, made by putting other elements into another crystal's structure, and relaxing or resizing it with learned potentials"}, "values": {"r²SCAN_gap_without_the_coupling_eV": 1.98, "r²SCAN_gap_with_the_coupling_eV": 1.97, "valence_top_at": "near k = (0.38, 0.37, −0.33)", "conduction_bottom_at": "zone-boundary point k = (0.5, 0, 0)", "valence_spin_splitting_meV": 0, "valence_spin_splitting_coefficient_α_eV_Å": 0, "conduction_spin_splitting_meV": 0, "conduction_spin_splitting_coefficient_α_eV_Å": 0}, "ground_state": {"method": "r²SCAN", "program": "dft", "energy_above_hull_meV_per_atom": 0, "magnetic_order": "none"}, "notes_on_the_results": {"notes": ["Without the coupling, neither edge is a threefold level that lies clear of the other bands, so no split-off energy is given."]}, "run_times": {"this_property": ["r²SCAN+SOC single point with band energies (16 atoms, 72 k-points, with a search for the band edges over many further k-points): 24 s on 16 vCPUs (Intel Xeon)."]}}